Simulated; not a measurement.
{"material": "ScNiSi on β-Ga₂O₃(100)", "family": "contacts to zinc oxide and gallium oxide", "design": {"semiconductor": "beta-Ga2O3", "face": "(100)", "contact": "ScNiSi"}, "name": "ScNiSi on β-Ga₂O₃(100)", "semiconductor": "beta-Ga2O3", "semiconductor_face": "(100)", "contact": "ScNiSi", "contact_structure": "relaxed from COD 1523283", "contact_space_group": "Pnma", "spin": "none, so any magnetic order is left out", "terminating_element": null, "segregated_element": null, "method": "Periodic cells of alternating semiconductor and contact, each with two interfaces and its own orientation of the contact, which takes the strain. The learned potential PET-MAD chose each cell's endings and arrangement. The DFT code then relaxed all but the semiconductor's middle in r²SCAN (PAW, 480 eV). A barrier joins r²SCAN's Fermi level to the bulk's HSE06 band edges through the electrostatic potential in that middle. It and the interface energy are means of the cell's two interfaces. The interface energy is against the bulk semiconductor and the strained contact, whose strain energy is the learned potential's, at the chemical potentials given, which are in the middle of any range that is left free, and against the pure element for any added atoms. That with no reservoir has each cell at the potentials that favour it least, of those that the two crystals allow. A relaxation has settled once its forces are under 0.12 eV/Å and the next step promises under 0.03 eV, or once they are under 0.35 eV/Å and two steps have gained under 0.03 eV.", "check_against_measurements": {"summary": "This method failed its comparison with measurements on such contacts. Against published electron barriers of 28 contacts on ZnO and β-Ga₂O₃, it was 0.57 eV off (root mean square), and 0.28 eV too low on average. The difference between two contacts was 0.75 eV off, which is worse than the 0.25 eV of predicting none, as it makes barriers vary with the metal far more than measured ones do. Compounds and interface energies are unchecked. That comparison came before the search was made to favour stoichiometric faces, and a rerun of most of its cases was still worse than predicting none. The calculated gaps of ZnO and β-Ga₂O₃ are only 2.50 and 4.19 eV, against a measured 3.35 (as quoted in Allen's thesis, University of Canterbury, 2008) and 4.88 (as quoted by Mock et al., Physical Review B 96, 245205, 2017), so hole barriers are probably too low. So these values are this method's, and aren't known to be a real contact's.", "properties": {}}, "notes": ["every interface is clean and at 0 K; the search lets the outer 3 to 4 Å of each crystal mix, which for a reactive metal can take up most or all of the contact, as that may be only 11 Å thick", "the search is short and can miss the lowest arrangement, and the barriers have no image lowering or band bending", "the k-mesh is shifted to leave out the zone's centre, so states at a band's very edge aren't sampled; a negative barrier means that the Fermi level lies in the band, and its size is rough", "in choosing the cells, any more or less O than a stoichiometric face has was priced at whichever end of the semiconductor's range of chemical potentials favours it least"], "caution": "Some of these results are doubtful; see the notes after them.", "electron_barrier_eV": -0.08, "hole_barrier_eV": 4.27, "hse06_band_gap_eV": 4.19, "interface_energy_J_per_m2": -2.06, "interface_energy_with_no_reservoir_J_per_m2": 0.7, "values_are": "means over the cells", "cells_without_a_result": 0, "barrier_standard_error_eV": 0.27, "barrier_standard_error_is": "from the 0.27 eV by which such a contact's cells usually scatter", "chemical_potentials_against_the_elements_eV": {"Ga": -2.61, "O": -1.74, "Sc": -0.92, "Ni": -0.92, "Si": -0.92}, "cells": [{"contact_face": "(001)", "contact_strains_percent": [-2.9, -5.2], "area_angstrom2": 70.6, "formula": "Ga71Ni24O112Sc32Si24", "electron_barrier_eV": -0.08, "hole_barrier_eV": 4.27, "interface_energy_J_per_m2": -2.06, "rough_electron_barriers_at_the_semiconductors_upper_and_lower_faces_from_the_field_in_its_middle_eV": [0.01, -0.17], "k_mesh": [4, 2, 1], "largest_force_eV_per_angstrom": 0.116, "relaxation_settled": true, "thickest_mixed_layer_angstrom": 2.9, "contact_atoms": 80, "contact_atoms_over_3.6_angstrom_from_the_semiconductors": 46, "structure_from_the_learned_potential": {"lattice_angstrom": [[6.077, 0.0, 0.0], [0.0, 11.616, 0.0], [-2.769, -2.002, 45.171]], "species": ["Si", "Si", "Ni", "Ni", "Si", "Ni", "Ni", "Ni", "Ni", "Si", "Si", "Ga", "Ga", "Si", "Sc", "O", "Sc", "O", "Sc", "O", "Sc", "Sc", "O", "Sc", "O", "O", "O", "Ga", "O", "O", "O", "O", "O", "O", "O", "O", "O", "Ga", "Ga", "Ga", "Ga", "Ga", "Ga", "Ga", "Ga", "O", "O", "O", "O", "O", "O", "O", "O", "Ga", "Ga", "Ga", "Ga", "Ga", "Ga", "Ga", "Ga", "O", "O", "O", "O", "O", "O", "O", "O", "O", "O", "O", "O", "O", "O", "O", "O", "Ga", "Ga", "Ga", "Ga", "Ga", "Ga", "Ga", "Ga", "O", "O", "O", "O", "O", "O", "O", "O", "Ga", "Ga", "Ga", "Ga", "Ga", "Ga", "Ga", "Ga", "O", "O", "O", "O", "O", "O", "O", "O", "O", "O", "O", "O", "O", "O", "O", "O", "Ga", "Ga", "Ga", "Ga", "Ga", "Ga", "Ga", "Ga", "O", "O", "O", "O", "O", "O", "O", "O", "Ga", "Ga", "Ga", "Ga", "Ga", "Ga", "Ga", "Ga", "O", "O", "O", "O", "O", "O", "O", "O", "O", "O", "O", "O", "O", "O", "Ga", "O", "Ga", "O", "Ga", "Ga", "Ga", "Ga", "Ga", "Ga", "O", "O", "O", "O", "O", "O", "O", "O", "Ga", "Ga", "Ga", "Ga", "Ga", "O", "Ga", "Ga", "Ga", "O", "O", "O", "O", "O", "O", "O", "O", "O", "Sc", "Ga", "O", "Sc", "Sc", "Sc", "O", "O", "O", "O", "Ga", "O", "Ga", "Sc", "Ga", "Sc", "Sc", "Sc", "Ni", "Si", "Ni", "Si", "Si", "Ni", "Si", "Si", "Ni", "Ni", "Ni", "Si", "Sc", "Sc", "Sc", "Sc", "Sc", "Sc", "Si", "Si", "Si", "Ni", "Ni", "Ni", "Ni", "Ni", "Ni", "Si", "Si", "Si", "Sc", "Sc", "Sc", "Sc", "Sc", "Sc", "Si", "Si", "Si", "Ni", "Ni", "Ni", "Ni", "Ni", "Ni", "Si", "Si", "Si", "Sc", "Sc", "Sc", "Sc", "Sc", "Sc"], "cartesian_positions_angstrom": [[5.815, 9.741, -17.704], [5.786, 1.899, -17.682], [3.186, 5.828, -17.487], [3.556, 9.729, -17.355], [5.599, 5.847, -17.235], [3.511, 1.894, -17.303], [5.084, 0.004, -16.651], [5.548, 3.713, -16.369], [5.709, 7.954, -16.291], [3.528, 7.67, -16.243], [3.367, 3.978, -16.23], [1.559, 9.419, -16.024], [1.464, 2.222, -15.92], [3.04, 0.002, -15.657], [1.445, 6.156, -15.145], [2.96, 11.529, -13.858], [4.543, 4.089, -13.501], [0.075, 5.627, -13.556], [4.48, 7.274, -13.4], [3.006, 5.685, -13.464], [1.484, 9.857, -13.321], [1.446, 1.455, -13.254], [0.235, 11.475, -13.268], [4.607, 10.497, -13.018], [3.218, 8.843, -12.903], [5.891, 8.797, -12.891], [2.869, 3.036, -12.855], [1.53, 4.527, -12.816], [0.148, 3.036, -12.83], [4.549, 7.335, -11.112], [4.552, 4.235, -11.103], [1.552, 10.035, -11.085], [1.533, 1.55, -11.06], [4.551, 10.125, -10.985], [4.551, 1.57, -10.998], [1.523, 7.418, -10.978], [1.516, 4.323, -10.946], [0.011, 8.631, -10.884], [3.028, 8.656, -10.872], [3.081, 2.848, -10.867], [6.02, 2.854, -10.861], [4.552, 5.772, -10.052], [1.523, -0.034, -10.036], [1.518, 5.903, -9.932], [4.562, 0.058, -9.93], [6.038, 5.861, -8.999], [0.035, 0.042, -8.993], [3.07, 5.858, -8.995], [3.011, 0.041, -8.99], [6.07, 8.717, -8.971], [3.05, 8.712, -8.96], [-0.004, 2.902, -8.958], [3.038, 2.905, -8.958], [1.52, 8.728, -7.888], [1.518, 2.918, -7.881], [4.555, 2.92, -7.868], [4.562, 8.726, -7.876], [6.068, 5.742, -7.031], [3.044, 5.742, -7.031], [0.009, 11.547, -7.026], [3.032, 11.545, -7.027], [1.517, 4.54, -7.045], [4.561, 10.346, -7.038], [1.52, 10.328, -7.014], [4.557, 4.525, -7.007], [1.518, 7.145, -6.929], [4.559, 1.335, -6.92], [1.52, 1.344, -6.906], [4.559, 7.153, -6.904], [0.004, 5.958, -5.076], [-0.001, 0.15, -5.075], [3.034, 5.958, -5.077], [3.041, 0.149, -5.076], [0.0, 8.578, -4.931], [0.0, 2.77, -4.931], [3.038, 8.578, -4.931], [3.038, 2.77, -4.931], [1.519, 7.369, -4.864], [1.519, 1.561, -4.864], [4.557, 7.369, -4.864], [4.557, 1.561, -4.864], [0.0, 4.38, -4.054], [0.0, 10.188, -4.054], [3.038, 4.38, -4.054], [3.038, 10.188, -4.054], [1.519, 4.423, -3.02], [1.519, 10.231, -3.02], [4.557, 4.423, -3.02], [4.557, 10.231, -3.02], [1.519, 7.234, -2.931], [1.519, 1.426, -2.931], [4.557, 7.234, -2.931], [4.557, 1.426, -2.931], [3.038, 7.276, -1.897], [3.038, 1.469, -1.897], [0.0, 7.276, -1.897], [0.0, 1.469, -1.897], [1.519, 4.288, -1.087], [1.519, 10.096, -1.087], [4.557, 4.288, -1.087], [4.557, 10.096, -1.087], [3.038, 3.079, -1.02], [3.038, 8.886, -1.02], [0.0, 3.079, -1.02], [0.0, 8.886, -1.02], [3.038, 5.69, -0.913], [3.038, 11.498, -0.913], [0.0, 5.69, -0.913], [0.0, 11.498, -0.913], [1.519, 4.504, 0.913], [1.519, 10.312, 0.913], [4.557, 4.504, 0.913], [4.557, 10.312, 0.913], [1.519, 7.116, 1.02], [1.519, 1.308, 1.02], [4.557, 7.116, 1.02], [4.557, 1.308, 1.02], [3.038, 5.907, 1.087], [3.038, 0.099, 1.087], [0.0, 5.907, 1.087], [0.0, 0.099, 1.087], [1.519, 2.918, 1.897], [1.519, 8.726, 1.897], [4.557, 2.918, 1.897], [4.557, 8.726, 1.897], [3.038, 2.961, 2.931], [3.038, 8.769, 2.931], [0.0, 2.961, 2.931], [0.0, 8.769, 2.931], [3.038, 5.772, 3.02], [3.038, 11.58, 3.02], [0.0, 5.772, 3.02], [0.0, 11.58, 3.02], [4.557, 5.814, 4.054], [4.557, 0.006, 4.054], [1.519, 5.814, 4.054], [1.519, 0.006, 4.054], [3.038, 2.826, 4.864], [3.038, 8.634, 4.864], [0.0, 2.826, 4.864], [0.0, 8.634, 4.864], [4.557, 1.616, 4.931], [4.557, 7.424, 4.931], [1.519, 1.616, 4.931], [1.519, 7.424, 4.931], [4.561, 4.239, 5.065], [4.552, 10.048, 5.101], [1.528, 4.237, 5.062], [1.514, 10.047, 5.095], [0.023, 3.053, 6.886], [3.055, 3.053, 6.907], [3.009, 8.847, 6.937], [6.064, 8.844, 6.945], [6.082, 5.697, 6.995], [3.028, 5.666, 7.028], [4.572, 4.468, 6.991], [0.006, 11.462, 7.069], [1.51, 4.458, 6.996], [3.032, 11.441, 7.117], [4.559, 10.254, 7.067], [1.502, 10.245, 7.068], [0.056, 1.483, 7.884], [2.978, 7.269, 7.882], [3.087, 1.48, 7.888], [6.049, 7.272, 7.908], [4.618, 1.54, 8.94], [4.625, 4.377, 8.926], [1.512, 4.351, 8.946], [1.568, 1.522, 8.965], [4.492, 7.278, 8.97], [1.49, 7.27, 9.039], [4.529, 10.089, 9.043], [1.454, 10.065, 9.079], [3.076, 4.266, 9.834], [2.996, 10.349, 9.98], [0.024, 4.277, 9.99], [6.011, 10.15, 10.118], [4.593, 6.978, 10.815], [3.148, 0.362, 10.863], [4.646, 1.617, 10.894], [1.634, 1.662, 10.914], [1.429, 7.028, 10.936], [0.068, 2.769, 10.998], [3.076, 5.754, 10.987], [3.154, 2.925, 11.055], [6.052, 5.809, 11.039], [5.797, 8.513, 11.077], [0.041, 0.074, 11.142], [2.975, 9.598, 11.693], [1.74, 1.349, 12.799], [4.138, 7.181, 12.835], [3.334, 11.268, 12.845], [2.487, 8.189, 12.887], [4.612, 1.253, 12.992], [5.865, 8.37, 13.129], [3.203, 5.119, 13.067], [0.195, 0.175, 13.36], [5.082, 10.142, 13.485], [1.603, 4.222, 13.755], [4.599, 4.018, 13.814], [1.965, 11.003, 14.316], [1.802, 2.435, 14.456], [0.004, 6.762, 14.576], [4.36, 2.258, 14.645], [6.095, 4.665, 14.908], [2.049, 9.342, 15.24], [4.381, 7.548, 15.54], [1.27, 7.132, 16.14], [2.061, 0.26, 16.18], [0.136, 1.999, 16.225], [3.234, 5.474, 16.703], [0.11, 9.54, 16.818], [3.867, 9.7, 17.034], [4.135, 1.923, 17.166], [5.333, 5.744, 17.364], [5.941, 3.679, 17.824], [5.935, 11.658, 17.838], [3.525, 7.55, 18.083], [3.652, 3.848, 18.215], [3.641, 11.629, 18.22], [5.866, 7.731, 18.27], [1.642, 5.668, 18.974], [1.725, 9.647, 18.851], [1.798, 1.947, 18.878], [4.746, 5.688, 19.809], [4.758, 9.707, 19.698], [4.856, 1.899, 19.817], [2.902, 7.668, 20.404], [2.908, 11.596, 20.449], [2.953, 3.804, 20.498], [0.543, 7.728, 20.567], [0.576, 11.596, 20.538], [0.623, 3.775, 20.629], [2.817, 5.754, 21.726], [2.755, 9.621, 21.618], [2.784, 1.882, 21.722], [0.473, 5.773, 21.824], [0.418, 9.654, 21.806], [0.464, 1.863, 21.897], [4.706, 7.679, 22.524], [4.699, 11.589, 22.549], [4.736, 3.82, 22.616], [1.669, 7.716, 23.276], [1.665, 11.535, 23.311], [1.688, 3.838, 23.309], [3.492, 5.768, 24.054], [3.493, 9.626, 23.928], [3.47, 1.884, 24.063], [5.841, 5.81, 24.206], [5.768, 9.635, 24.244], [5.816, 1.827, 24.229], [3.791, 7.725, 25.208], [3.771, 11.537, 25.223], [3.58, 3.827, 25.326], [6.075, 7.703, 25.496], [6.055, 11.56, 25.524], [5.961, 3.814, 25.371], [1.755, 5.705, 26.178], [1.824, 9.63, 26.007], [1.73, 1.936, 26.199], [4.796, 5.699, 26.908], [4.926, 9.631, 27.072], [4.752, 1.95, 26.952]]}, "structure_relaxed_in_r2scan": {"lattice_angstrom": [[6.077, 0.0, 0.0], [0.0, 11.616, 0.0], [-2.756, -2.038, 45.09]], "species": ["Si", "Si", "Ni", "Ni", "Si", "Ni", "Ni", "Ni", "Ni", "Si", "Si", "Ga", "Ga", "Si", "Sc", "O", "Sc", "O", "Sc", "O", "Sc", "Sc", "O", "Sc", "O", "O", "O", "Ga", "O", "O", "O", "O", "O", "O", "O", "O", "O", "Ga", "Ga", "Ga", "Ga", "Ga", "Ga", "Ga", "Ga", "O", "O", "O", "O", "O", "O", "O", "O", "Ga", "Ga", "Ga", "Ga", "Ga", "Ga", "Ga", "Ga", "O", "O", "O", "O", "O", "O", "O", "O", "O", "O", "O", "O", "O", "O", "O", "O", "Ga", "Ga", "Ga", "Ga", "Ga", "Ga", "Ga", "Ga", "O", "O", "O", "O", "O", "O", "O", "O", "Ga", "Ga", "Ga", "Ga", "Ga", "Ga", "Ga", "Ga", "O", "O", "O", "O", "O", "O", "O", "O", "O", "O", "O", "O", "O", "O", "O", "O", "Ga", "Ga", "Ga", "Ga", "Ga", "Ga", "Ga", "Ga", "O", "O", "O", "O", "O", "O", "O", "O", "Ga", "Ga", "Ga", "Ga", "Ga", "Ga", "Ga", "Ga", "O", "O", "O", "O", "O", "O", "O", "O", "O", "O", "O", "O", "O", "O", "Ga", "O", "Ga", "O", "Ga", "Ga", "Ga", "Ga", "Ga", "Ga", "O", "O", "O", "O", "O", "O", "O", "O", "Ga", "Ga", "Ga", "Ga", "Ga", "O", "Ga", "Ga", "Ga", "O", "O", "O", "O", "O", "O", "O", "O", "O", "Sc", "Ga", "O", "Sc", "Sc", "Sc", "O", "O", "O", "O", "Ga", "O", "Ga", "Sc", "Ga", "Sc", "Sc", "Sc", "Ni", "Si", "Ni", "Si", "Si", "Ni", "Si", "Si", "Ni", "Ni", "Ni", "Si", "Sc", "Sc", "Sc", "Sc", "Sc", "Sc", "Si", "Si", "Si", "Ni", "Ni", "Ni", "Ni", "Ni", "Ni", "Si", "Si", "Si", "Sc", "Sc", "Sc", "Sc", "Sc", "Sc", "Si", "Si", "Si", "Ni", "Ni", "Ni", "Ni", "Ni", "Ni", "Si", "Si", "Si", "Sc", "Sc", "Sc", "Sc", "Sc", "Sc"], "cartesian_positions_angstrom": [[5.746, 9.78, -17.626], [5.724, 1.923, -17.582], [3.105, 5.865, -17.491], [3.497, 9.742, -17.312], [5.547, 5.877, -17.251], [3.467, 1.94, -17.236], [5.015, 0.025, -16.552], [5.506, 3.75, -16.295], [5.615, 7.98, -16.226], [3.422, 7.688, -16.2], [3.318, 4.033, -16.212], [1.486, 9.488, -15.982], [1.433, 2.25, -15.853], [2.966, 0.025, -15.615], [1.332, 6.071, -15.22], [2.935, 11.521, -13.772], [4.574, 4.062, -13.569], [0.088, 5.613, -13.53], [4.48, 7.242, -13.443], [3.083, 5.644, -13.395], [1.497, 9.849, -13.335], [1.452, 1.434, -13.248], [0.232, 11.465, -13.143], [4.618, 10.466, -13.097], [3.215, 8.821, -12.862], [5.906, 8.768, -12.856], [2.901, 3.006, -12.803], [1.573, 4.497, -12.843], [0.15, 3.027, -12.776], [4.56, 7.348, -11.05], [4.566, 4.223, -11.0], [1.56, 10.027, -11.026], [1.543, 1.567, -10.986], [4.553, 10.119, -10.982], [4.562, 1.587, -10.917], [1.532, 7.434, -10.928], [1.533, 4.334, -10.937], [0.016, 8.646, -10.898], [3.045, 8.666, -10.886], [3.098, 2.86, -10.858], [6.033, 2.866, -10.849], [4.56, 5.788, -10.03], [1.528, -0.029, -10.021], [1.527, 5.902, -9.937], [4.567, 0.038, -9.938], [6.057, 5.859, -8.96], [0.033, 0.028, -8.958], [3.069, 5.858, -8.956], [3.024, 0.03, -8.954], [6.073, 8.72, -8.94], [3.06, 8.714, -8.929], [0.014, 2.908, -8.912], [3.042, 2.913, -8.912], [1.527, 8.731, -7.898], [1.528, 2.922, -7.864], [4.564, 2.924, -7.869], [4.568, 8.728, -7.873], [6.077, 5.739, -7.031], [3.048, 5.738, -7.03], [0.013, 11.538, -7.028], [3.039, 11.536, -7.028], [1.524, 4.531, -6.976], [4.566, 10.333, -6.975], [1.525, 10.319, -6.967], [4.564, 4.521, -6.96], [1.522, 7.152, -6.888], [4.564, 1.338, -6.88], [1.523, 1.339, -6.868], [4.564, 7.151, -6.868], [0.005, 5.967, -5.04], [0.002, 0.157, -5.04], [3.038, 5.967, -5.041], [3.042, 0.157, -5.041], [0.0, 8.578, -4.931], [0.0, 2.77, -4.931], [3.038, 8.578, -4.931], [3.038, 2.77, -4.931], [1.519, 7.369, -4.864], [1.519, 1.561, -4.864], [4.557, 7.369, -4.864], [4.557, 1.561, -4.864], [0.0, 4.38, -4.054], [0.0, 10.188, -4.054], [3.038, 4.38, -4.054], [3.038, 10.188, -4.054], [1.519, 4.423, -3.02], [1.519, 10.231, -3.02], [4.557, 4.423, -3.02], [4.557, 10.231, -3.02], [1.519, 7.234, -2.931], [1.519, 1.426, -2.931], [4.557, 7.234, -2.931], [4.557, 1.426, -2.931], [3.038, 7.276, -1.897], [3.038, 1.469, -1.897], [0.0, 7.276, -1.897], [0.0, 1.469, -1.897], [1.519, 4.288, -1.087], [1.519, 10.096, -1.087], [4.557, 4.288, -1.087], [4.557, 10.096, -1.087], [3.038, 3.079, -1.02], [3.038, 8.886, -1.02], [0.0, 3.079, -1.02], [0.0, 8.886, -1.02], [3.038, 5.69, -0.913], [3.038, 11.498, -0.913], [0.0, 5.69, -0.913], [0.0, 11.498, -0.913], [1.519, 4.504, 0.913], [1.519, 10.312, 0.913], [4.557, 4.504, 0.913], [4.557, 10.312, 0.913], [1.519, 7.116, 1.02], [1.519, 1.308, 1.02], [4.557, 7.116, 1.02], [4.557, 1.308, 1.02], [3.038, 5.907, 1.087], [3.038, 0.099, 1.087], [0.0, 5.907, 1.087], [0.0, 0.099, 1.087], [1.519, 2.918, 1.897], [1.519, 8.726, 1.897], [4.557, 2.918, 1.897], [4.557, 8.726, 1.897], [3.038, 2.961, 2.931], [3.038, 8.769, 2.931], [0.0, 2.961, 2.931], [0.0, 8.769, 2.931], [3.038, 5.772, 3.02], [3.038, 11.58, 3.02], [0.0, 5.772, 3.02], [0.0, 11.58, 3.02], [4.557, 5.814, 4.054], [4.557, 0.006, 4.054], [1.519, 5.814, 4.054], [1.519, 0.006, 4.054], [3.038, 2.826, 4.864], [3.038, 8.634, 4.864], [0.0, 2.826, 4.864], [0.0, 8.634, 4.864], [4.557, 1.616, 4.931], [4.557, 7.424, 4.931], [1.519, 1.616, 4.931], [1.519, 7.424, 4.931], [4.562, 4.226, 5.023], [4.552, 10.04, 5.057], [1.528, 4.227, 5.024], [1.515, 10.038, 5.056], [0.03, 3.052, 6.846], [3.059, 3.049, 6.862], [3.017, 8.846, 6.89], [6.054, 8.84, 6.898], [6.076, 5.692, 6.936], [3.037, 5.673, 6.942], [4.571, 4.463, 6.989], [0.009, 11.458, 7.006], [1.518, 4.463, 6.998], [3.039, 11.446, 7.048], [4.562, 10.253, 7.074], [1.507, 10.244, 7.078], [0.062, 1.472, 7.866], [2.986, 7.259, 7.862], [3.098, 1.472, 7.885], [6.025, 7.26, 7.892], [4.631, 1.528, 8.891], [4.62, 4.371, 8.893], [1.54, 4.378, 8.92], [1.572, 1.511, 8.908], [4.484, 7.26, 8.952], [1.482, 7.262, 8.946], [4.529, 10.084, 9.024], [1.457, 10.067, 9.044], [3.09, 4.269, 9.868], [2.993, 10.333, 9.989], [0.033, 4.315, 9.965], [6.017, 10.153, 10.131], [4.551, 7.009, 10.865], [3.176, 0.357, 10.812], [4.662, 1.616, 10.897], [1.623, 1.624, 10.896], [1.448, 7.08, 10.873], [0.081, 2.781, 10.918], [3.134, 5.682, 11.063], [3.145, 2.853, 10.967], [6.059, 5.865, 10.965], [5.793, 8.541, 11.097], [0.075, 0.121, 11.068], [2.855, 9.681, 11.71], [1.732, 1.344, 12.769], [4.089, 7.25, 12.879], [3.318, 11.337, 12.848], [2.415, 8.24, 12.858], [4.636, 1.309, 12.928], [5.797, 8.434, 13.224], [3.174, 5.205, 13.208], [0.195, 0.235, 13.431], [5.055, 10.244, 13.381], [1.592, 4.232, 13.808], [4.554, 4.05, 13.873], [1.989, 11.035, 14.343], [1.808, 2.441, 14.492], [0.003, 6.725, 14.563], [4.322, 2.256, 14.647], [6.067, 4.63, 14.99], [2.054, 9.339, 15.235], [4.449, 7.51, 15.62], [1.298, 7.124, 16.119], [2.012, 0.27, 16.199], [0.096, 1.985, 16.196], [3.272, 5.475, 16.816], [0.111, 9.533, 16.773], [3.92, 9.689, 17.01], [4.161, 1.915, 17.186], [5.398, 5.736, 17.38], [5.94, 3.653, 17.901], [5.934, 11.626, 17.894], [3.507, 7.552, 18.146], [3.665, 3.817, 18.304], [3.601, 11.616, 18.219], [5.859, 7.741, 18.245], [1.626, 5.67, 18.999], [1.749, 9.625, 18.8], [1.796, 1.943, 18.872], [4.696, 5.724, 19.808], [4.747, 9.716, 19.694], [4.795, 1.851, 19.857], [2.863, 7.68, 20.461], [2.855, 11.589, 20.486], [2.881, 3.803, 20.551], [0.487, 7.728, 20.509], [0.509, 11.584, 20.448], [0.509, 3.767, 20.496], [2.898, 5.755, 21.784], [2.838, 9.627, 21.673], [2.883, 1.88, 21.791], [0.542, 5.759, 21.745], [0.501, 9.65, 21.73], [0.553, 1.866, 21.803], [4.751, 7.687, 22.541], [4.743, 11.576, 22.553], [4.764, 3.816, 22.596], [1.723, 7.706, 23.239], [1.721, 11.54, 23.268], [1.714, 3.835, 23.277], [3.548, 5.749, 24.093], [3.587, 9.631, 24.0], [3.549, 1.896, 24.107], [5.917, 5.786, 24.1], [5.926, 9.637, 24.09], [5.914, 1.848, 24.122], [3.657, 7.706, 25.244], [3.632, 11.557, 25.273], [3.472, 3.822, 25.378], [5.989, 7.711, 25.366], [5.971, 11.555, 25.386], [5.877, 3.815, 25.29], [1.682, 5.722, 26.15], [1.769, 9.634, 25.994], [1.673, 1.922, 26.167], [4.737, 5.731, 26.846], [4.862, 9.629, 26.98], [4.708, 1.914, 26.884]]}}], "notes_on_the_results": {"notes": ["in cell 1 one or more of the contact's atoms have at least four O neighbours, as in their oxide, which the mixed layer's thickness can miss; the barrier is that of this reacted interface", "at electron barriers under 0.31 eV the Fermi level is inside r²SCAN's own conduction band, whose electrons may hold the barrier up", "in its cell the two crystals have mixed, so the interface isn't abrupt: the barrier there is that of the mixed layer found, and not of the contact's own crystal and face, and the interface energy includes the heat of that reaction, as far as this thin cell and short search let it go", "the search could add or remove atoms at the chemical potentials given, as if from a reservoir, and the interface energy includes what that gained; had the two crystals been their only source, with pure elements left over, the same cells would give 0.70 J/m², or less if those elements reacted in turn", "the valence edge is the highest level on the k-mesh, without spin–orbit coupling, so the gap and the hole barrier may be a little over this method's converged values"]}, "run_times": ["structure search with the learned potential PET-MAD (263 atoms): 972 s on 16 vCPUs (Intel Xeon).", "r²SCAN relaxation (263 atoms): 553 s on 16 vCPUs (AMD EPYC).", "r²SCAN single point (263 atoms): 554 s on 60 vCPUs (Intel Xeon)."]}